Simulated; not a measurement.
{"material": "amorphous SiO₂/largely crystalline HfO₂ with an oxide layer of 75% Ag and 25% Sr", "family": "dipole layers between amorphous silica and largely crystalline hafnia", "design": {"dopant": "Ag", "codopant": "Sr", "share": 25}, "added_cations_1e14_per_cm2": {"Ag": 5.44, "Sr": 1.81}, "method": "Learned potentials made this structure. NEP89 quenched the two films, and PET-MAD relaxed them, and then, with every mass set to 25 u, melted the middle of the stack at 5000 K, held it at 3200 K for 4.5 ps, cooled it to 1400 K in 9 ps and then to 100 K, and relaxed it. r²SCAN at 500 eV (PAW, Γ point, dipole correction) then relaxed it for up to 12 steps, towards 0.12 eV/Å. Atoms tagged 0 stayed where the potentials put them, and those tagged 2 moved as one body. The undoped stacks' and crystalline oxides' values were calculated beforehand in the DFT code, with the same PAW files. A threshold shift is the vacuum step of a blank, which is the same stack with a layer of HfO₂, less this stack's.", "check_against_measurements": "This method missed its check: for six elements, differences between mean shifts were 0.32 V off, where 0.25 was allowed and predicting no change gives 0.44. That supports a large change's direction, and not its size. The other quantities are unchecked. No measured shift was compared for Ag. Measured with Sr alone, in other stacks: the most negative of five caps of unknown dose (Kirsch et al., Applied Physics Letters, 2008), whose shifts were 0.25 to 0.6 V in size (Sivasubramani et al., VLSI Symposium 2007).", "limits": "There is no silicon channel, gate metal or fixed charge, and the layer was put at the interface by hand. The potentials have no explicit long-range electrostatics. PET-MAD's energies favour large dipoles more than r²SCAN's do, so it probably exaggerates differences between layers. The slab's free faces can set its gap. The melt's height is fixed by an assumed volume for each oxide, which the added thickness mostly repeats.", "note": "This is one small glass. Its step scatters from glass to glass by 0.6 to 1.2 V, depending on the layer, so only the mean of many is a prediction. A state's shares are as the DFT code divides it among the atoms, and another division would give other shares.", "zero_of_the_shifts": "The blank only adds HfO₂ to HfO₂, which should shift nothing, yet its vacuum step lies 0.26 ± 0.05 V from that of the stack with no layer, for an unknown cause. So the zero of these shifts is unsure by about that much, and those from the blank were mostly more negative than the measured ones.", "threshold_shift_of_all_cells_V": {"mean": -1.051, "standard_error": 0.075, "cells": 123, "mean_from_the_stack_with_no_layer": -0.787}, "r2SCAN": {"vacuum_step_hafnia_less_silica_eV": 0.959, "slab_gap_eV": 1.844, "highest_filled_state_shares": {"O": 0.45, "Si": 0.01, "Hf": 0.02, "Ag": 0.52, "Sr": 0.0}, "lowest_empty_state_shares": {"O": 0.43, "Si": 0.07, "Hf": 0.01, "Ag": 0.49, "Sr": 0.0}, "threshold_shift_V": -2.013, "largest_force_left_eV_per_angstrom": 0.25, "dopants": {"Ag": {"effective_coordination_number": 3.38, "oxygen_bond_angstrom": 2.361, "share_of_its_oxygens_on_Si": 0.43, "share_of_its_oxygens_on_Hf": 0.65}, "Sr": {"effective_coordination_number": 4.92, "oxygen_bond_angstrom": 2.558, "share_of_its_oxygens_on_Si": 0.4, "share_of_its_oxygens_on_Hf": 0.7}}, "Si_O_Si_bridges": 44, "oxygens_on_one_Si": 8, "O_O_bonds": 0}, "structure_from_the_learned_potentials": {"cell_angstrom": [10.5, 10.5, 29.0], "elements": "O Si O O O Si Si Si Si O O Si O O Si O O Si O O O Si O O O O O Si Si Si O O O O O Si O Si O Si O O O Si Si O O O Si Si O O Si O Si O O O O O O Si O O Si O O O O O O Si Hf O O Hf O Hf O Hf O O Hf O Hf O O O O O Hf Hf Hf O O Hf O O O Hf O Hf O Hf O O O O Hf Hf Hf Hf O Hf O O O Hf O O O O O Hf O Hf O O O O Hf O O O O Hf O O O O O Hf O O Ag Ag O O O Ag O Ag Ag O Sr Ag Sr", "tags": "0001011010000111101011011110001101000101110000011001111010000110010101112222112111222211111122212211222211112211122221122121221111122111212222111111111111111", "positions_angstrom": [[9.705, 2.914, 5.49], [5.353, 4.503, 6.9], [2.316, 9.972, 6.014], [7.453, 3.85, 10.983], [0.91, 6.389, 7.83], [9.34, 5.911, 13.326], [5.132, 9.894, 13.38], [0.956, 6.766, 6.231], [1.54, 6.769, 12.08], [6.154, 0.969, 8.096], [7.594, 1.298, 5.928], [10.492, 2.656, 8.64], [0.578, 3.699, 7.544], [6.432, 6.226, 10.204], [3.94, 3.715, 9.523], [1.454, 6.749, 10.437], [2.181, 9.988, 10.338], [9.18, 1.547, 6.266], [5.592, 0.023, 10.364], [6.654, 5.392, 6.521], [2.286, 4.356, 15.286], [2.376, 9.72, 11.922], [1.204, 1.643, 9.018], [1.086, 10.419, 12.697], [9.073, 5.964, 10.316], [5.665, 0.897, 13.74], [9.264, 5.313, 14.801], [7.882, 5.614, 7.526], [3.874, 9.891, 6.551], [2.011, 6.292, 9.016], [0.126, 6.804, 12.836], [7.915, 8.311, 10.666], [5.508, 2.968, 6.383], [2.395, 5.524, 12.68], [10.183, 0.298, 5.916], [0.75, 9.684, 6.48], [4.953, 0.424, 5.848], [7.854, 6.943, 9.829], [9.308, 1.839, 7.865], [2.875, 5.526, 14.252], [10.152, 0.064, 10.491], [4.996, 4.081, 10.75], [0.666, 5.363, 5.408], [6.073, 1.426, 6.53], [3.725, 6.947, 6.713], [9.153, 5.271, 6.682], [5.13, 4.514, 8.521], [2.617, 4.655, 9.358], [9.014, 4.402, 10.847], [10.303, 4.247, 6.223], [4.221, 5.457, 6.256], [9.951, 3.407, 9.973], [0.959, 0.087, 9.462], [9.108, 9.372, 12.664], [6.404, 4.618, 9.927], [3.804, 10.355, 8.115], [9.327, 1.476, 12.739], [2.442, 7.147, 5.777], [4.506, 8.368, 6.476], [0.769, 9.697, 8.113], [0.193, 8.203, 6.014], [7.838, 8.42, 12.331], [6.409, 9.05, 12.736], [7.91, 7.113, 8.177], [4.909, 0.551, 9.065], [2.299, 8.166, 12.361], [7.689, 4.542, 8.748], [4.064, 2.131, 9.262], [3.37, 6.848, 8.31], [3.796, 10.219, 12.434], [9.446, 4.546, 12.396], [10.005, 0.159, 12.193], [1.082, 6.644, 23.154], [1.073, 2.642, 21.586], [1.082, 5.167, 21.77], [4.58, 1.39, 23.166], [2.608, 1.841, 18.421], [3.319, 10.403, 18.418], [2.831, 5.494, 23.586], [0.992, 5.036, 19.561], [4.993, 1.03, 19.133], [4.477, 5.398, 14.305], [6.329, 4.053, 22.06], [6.332, 0.242, 23.592], [1.078, 1.387, 23.166], [8.078, 10.421, 21.772], [6.214, 3.775, 19.784], [1.265, 4.282, 17.683], [9.844, 9.237, 19.862], [0.365, 1.702, 16.197], [6.65, 10.333, 18.294], [4.395, 2.916, 19.279], [8.08, 6.643, 23.156], [4.576, 7.891, 21.578], [1.08, 10.422, 21.764], [8.716, 5.765, 16.854], [2.828, 2.684, 23.54], [8.075, 2.644, 21.58], [3.303, 1.205, 15.86], [8.266, 7.857, 19.458], [6.332, 7.933, 23.534], [8.079, 1.392, 23.164], [4.581, 10.418, 21.777], [2.83, 4.052, 22.064], [6.781, 0.843, 16.475], [2.851, 4.128, 19.962], [6.549, 9.015, 19.911], [1.685, 9.36, 17.626], [6.329, 9.305, 22.062], [9.829, 9.308, 22.05], [5.331, 4.968, 16.099], [1.993, 2.588, 16.636], [7.81, 6.151, 18.602], [4.58, 6.638, 23.161], [2.823, 7.936, 23.531], [9.822, 2.688, 23.542], [8.075, 7.893, 21.571], [1.038, 8.279, 19.317], [8.504, 3.826, 17.299], [9.831, 5.498, 23.584], [4.579, 5.167, 21.771], [6.909, 6.121, 16.039], [9.83, 7.939, 23.521], [1.913, 6.018, 16.817], [4.576, 2.64, 21.581], [2.828, 9.304, 22.056], [2.128, 6.618, 18.795], [9.834, 3.927, 19.922], [7.97, 1.321, 18.91], [4.554, 9.167, 14.661], [5.297, 1.672, 15.626], [9.831, 0.244, 23.582], [6.33, 5.492, 23.584], [10.228, 6.671, 19.644], [2.75, 9.28, 19.955], [8.075, 3.225, 19.215], [2.825, 0.242, 23.585], [8.029, 8.944, 17.783], [8.079, 5.171, 21.769], [1.082, 7.893, 21.568], [6.327, 2.684, 23.535], [9.828, 4.056, 22.065], [3.997, 6.014, 17.108], [4.83, 9.506, 17.559], [5.549, 3.748, 12.904], [5.86, 8.054, 16.085], [0.026, 6.704, 16.904], [4.748, 3.252, 17.217], [8.084, 6.937, 12.969], [7.848, 0.129, 9.728], [6.19, 3.335, 14.972], [9.909, 0.52, 17.911], [7.074, 1.518, 11.998], [2.293, 6.871, 14.973], [8.822, 2.612, 15.072], [4.58, 7.18, 19.266], [2.24, 9.429, 15.199]]}, "structure_after_r2SCAN": {"cell_angstrom": [10.5, 10.5, 29.0], "elements": "O Si O O O Si Si Si Si O O Si O O Si O O Si O O O Si O O O O O Si Si Si O O O O O Si O Si O Si O O O Si Si O O O Si Si O O Si O Si O O O O O O Si O O Si O O O O O O Si Hf O O Hf O Hf O Hf O O Hf O Hf O O O O O Hf Hf Hf O O Hf O O O Hf O Hf O Hf O O O O Hf Hf Hf Hf O Hf O O O Hf O O O O O Hf O Hf O O O O Hf O O O O Hf O O O O O Hf O O Ag Ag O O O Ag O Ag Ag O Sr Ag Sr", "tags": "0001011010000111101011011110001101000101110000011001111010000110010101112222112111222211111122212211222211112211122221122121221111122111212222111111111111111", "positions_angstrom": [[9.705, 2.914, 5.49], [5.353, 4.503, 6.9], [2.316, 9.972, 6.014], [7.575, 3.941, 11.044], [0.91, 6.389, 7.83], [9.643, 6.062, 13.271], [5.288, 9.943, 13.506], [0.956, 6.766, 6.231], [1.815, 6.832, 12.023], [6.154, 0.969, 8.096], [7.594, 1.298, 5.928], [10.492, 2.656, 8.64], [0.578, 3.699, 7.544], [6.484, 6.252, 10.228], [3.985, 3.722, 9.523], [1.467, 6.76, 10.414], [2.33, 10.127, 10.333], [9.18, 1.547, 6.266], [5.542, -0.069, 10.342], [6.654, 5.392, 6.521], [2.88, 4.566, 15.161], [2.626, 9.752, 11.893], [1.204, 1.643, 9.018], [1.272, 10.272, 12.714], [9.133, 6.018, 10.255], [5.96, 0.887, 13.923], [9.686, 5.504, 14.751], [7.882, 5.614, 7.526], [3.874, 9.891, 6.551], [2.011, 6.292, 9.016], [0.412, 6.976, 12.792], [7.974, 8.359, 10.683], [5.508, 2.968, 6.383], [2.682, 5.561, 12.543], [10.183, 0.298, 5.916], [0.75, 9.684, 6.48], [4.953, 0.424, 5.848], [7.89, 6.995, 9.835], [9.308, 1.839, 7.865], [3.364, 5.707, 14.047], [10.266, 0.027, 10.53], [5.081, 4.044, 10.735], [0.666, 5.363, 5.408], [6.073, 1.426, 6.53], [3.725, 6.947, 6.713], [9.153, 5.271, 6.682], [5.13, 4.514, 8.521], [2.647, 4.651, 9.371], [9.124, 4.486, 10.855], [10.303, 4.247, 6.223], [4.221, 5.457, 6.256], [9.984, 3.433, 9.963], [1.036, 0.087, 9.469], [9.168, 9.491, 12.692], [6.487, 4.64, 9.988], [3.804, 10.355, 8.115], [9.772, 1.554, 12.779], [2.442, 7.147, 5.777], [4.506, 8.368, 6.476], [0.769, 9.697, 8.113], [0.193, 8.203, 6.014], [7.947, 8.474, 12.352], [6.507, 9.056, 12.791], [7.91, 7.113, 8.177], [4.909, 0.551, 9.065], [2.717, 8.164, 12.084], [7.689, 4.542, 8.748], [4.081, 2.13, 9.274], [3.37, 6.848, 8.31], [3.941, 10.389, 12.566], [9.697, 4.688, 12.345], [10.224, 0.144, 12.216], [2.031, 7.301, 23.078], [2.023, 3.299, 21.51], [2.031, 5.824, 21.694], [5.529, 2.047, 23.09], [3.434, 2.397, 18.488], [4.205, 11.045, 18.229], [3.78, 6.151, 23.51], [1.908, 5.635, 19.485], [5.88, 1.594, 19.042], [4.967, 5.594, 13.973], [7.278, 4.71, 21.984], [7.281, 0.899, 23.516], [2.027, 2.044, 23.09], [9.027, 11.078, 21.696], [7.109, 4.361, 19.707], [2.018, 4.756, 17.641], [10.812, 9.862, 19.801], [1.175, 2.056, 16.123], [7.65, 10.954, 18.208], [5.295, 3.48, 19.241], [9.029, 7.3, 23.08], [5.526, 8.548, 21.502], [2.029, 11.079, 21.688], [9.268, 6.243, 16.759], [3.778, 3.341, 23.464], [9.024, 3.301, 21.504], [3.977, 1.524, 16.087], [9.23, 8.452, 19.384], [7.281, 8.59, 23.458], [9.028, 2.049, 23.088], [5.53, 11.075, 21.701], [3.779, 4.709, 21.988], [7.848, 1.505, 16.379], [3.796, 4.793, 19.866], [7.474, 9.633, 19.796], [2.521, 9.943, 17.602], [7.279, 9.962, 21.986], [10.778, 9.965, 21.974], [5.95, 5.243, 15.768], [2.721, 3.048, 16.658], [8.592, 6.805, 18.534], [5.53, 7.295, 23.085], [3.773, 8.593, 23.455], [10.771, 3.345, 23.466], [9.025, 8.55, 21.495], [2.007, 8.878, 19.302], [9.264, 4.345, 17.315], [10.78, 6.156, 23.508], [5.528, 5.824, 21.695], [7.41, 6.499, 15.973], [10.779, 8.596, 23.445], [2.479, 6.44, 16.596], [5.526, 3.297, 21.505], [3.778, 9.961, 21.98], [2.885, 7.199, 18.484], [10.749, 4.57, 19.86], [8.868, 1.903, 18.922], [4.629, 9.227, 14.742], [6.036, 1.864, 15.778], [10.78, 0.901, 23.506], [7.279, 6.149, 23.508], [11.129, 7.301, 19.581], [3.761, 9.874, 19.834], [8.98, 3.79, 19.254], [3.774, 0.899, 23.509], [9.029, 9.586, 17.722], [9.028, 5.828, 21.693], [2.031, 8.55, 21.492], [7.276, 3.342, 23.459], [10.777, 4.712, 21.989], [4.571, 6.318, 16.669], [5.85, 10.453, 17.149], [5.635, 3.58, 12.846], [5.718, 8.271, 16.6], [0.593, 7.106, 16.646], [5.53, 3.667, 17.115], [8.325, 7.008, 12.946], [7.724, 0.307, 10.17], [6.686, 3.491, 14.764], [10.798, 0.898, 17.889], [7.608, 1.642, 12.69], [2.729, 7.06, 14.674], [9.501, 2.931, 15.233], [5.57, 7.84, 19.353], [2.446, 10.118, 15.231]]}, "run_times": ["melt and quench of 2 cells with the learned potential PET-MAD, 64 runs (157 atoms): 2,708 to 5,599 s each on 4 vCPUs (AMD EPYC, Intel Xeon).", "r²SCAN relaxation, 125 runs (157 atoms): 108 to 845 s each on 16 vCPUs (AMD EPYC, Intel Xeon).", "HSE06 single point, 4 runs (157 atoms): 424 to 968 s each on 16 vCPUs (AMD EPYC, Intel Xeon)."]}